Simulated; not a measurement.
{"formula": "K5AgO2Se", "space_group": "P4/mmm", "property": "orbital make-up of the electronic states", "method": {"name": "r²SCAN+rVV10, with Löwdin's projections of the states", "program": "our DFT code", "known_error": "In our tests on 61 crystals, our DFT code and VASP agreed within 0.05 eV on a centre and 1 point on a share nine times in ten, but another choice of orbitals often changes a share by 10 to 60% of itself, and typically moves a centre by 0.1 eV, or by 0.3 for an early metal's d and 0.7 for a metal's p."}, "notes": ["Our DFT code projects the states on free atoms' orbitals, made orthogonal by Löwdin's method, and our own script averages over energy, so counts and shares are approximate.", "A shell's centre is the mean energy of the middle 80% of its filled states, over all its element's atoms, and its marks are the means around their 10% and 90% points. Its count includes its share of the bonds, so a formally empty shell has one too.", "What a shell has below the lowest energy that is counted, as in the 2s bands of N, O and F, is left out, so its count can be short.", "Energies are from the valence-band top, and states are counted down to −12 eV, or −17 for K 3p. A shell may have gaps between its marks, so its centre is a mean and needn't be a level. Weight in a distant band can pull a mark far out, and the centre too.", "The shares of the highest filled and the lowest empty state are means over any states that are degenerate with them. Those within 0.3 eV can differ, since a flatter band nearby can outweigh that state.", "These states are calculated without spin–orbit coupling, which would split Se 4p.", "The remaining notes are on the crystal's structure and ground state.", "r²SCAN+rVV10 puts Cu's and Ag's filled d levels too high, so such a compound's gap is typically 0.6 to 1.1 eV too narrow, and can close."], "caution": "Some of these results are doubtful; see the notes after them.", "values": {"filled_shells": {"K 3p": {"electrons_per_atom": 6.0, "centre_eV": -13.53, "lower_mark_eV": -13.9, "upper_mark_eV": -13.2}, "Ag 4d": {"electrons_per_atom": 9.6, "centre_eV": -3.51, "lower_mark_eV": -4.3, "upper_mark_eV": -1.6}, "O 2p": {"electrons_per_atom": 5.3, "centre_eV": -1.33, "lower_mark_eV": -3.6, "upper_mark_eV": -0.2}, "Se 4p": {"electrons_per_atom": 5.3, "centre_eV": -0.93, "lower_mark_eV": -1.2, "upper_mark_eV": -0.7}}, "shares_within_0.3_eV_of_the_valence_band_top_percent": {"O 2p": 77, "Ag 4d": 17, "Se 4p": 1, "the rest": 4}, "shares_within_0.3_eV_of_the_conduction_band_bottom_percent": {"O 2p": 11, "Ag 4d": 3, "Se 4p": 2, "the rest": 83}, "shares_of_the_highest_filled_state_percent": {"O 2p": 79, "Ag 4d": 16, "Se 4p": 2, "the rest": 3}, "shares_of_the_lowest_empty_state_percent": {"O 2p": 9, "the rest": 91}}, "structure": {"cell": {"a": 5.222, "c": 9.167}, "sites": [["K", "1a", 0, 0, 0], ["K", "4i", 0, 0.5, 0.2457], ["Ag", "1b", 0, 0, 0.5], ["O", "2g", 0, 0, 0.2815], ["Se", "1c", 0.5, 0.5, 0]], "relaxed_in": "r²SCAN+rVV10", "starting_structure": "a calculated one from the Open Quantum Materials Database"}, "ground_state": {"method": "r²SCAN+rVV10", "program": "our DFT code", "energy_above_hull_meV_per_atom": 0, "magnetic_order": "none"}, "notes_on_the_results": {"notes": ["The highest energy at which K 3p holds most of the states is −13.05 eV, and the next band begins 2.05 eV above that.", "The rest of the states lies in shells that aren't named, such as most elements' outer s, or in no orbital, as between the atoms. At the conduction-band bottom it is so large that the named shells are a poor description. Most metals' empty p shells aren't projected on, so their neighbours' counts and shares take in part of that weight."]}, "run_times": {"this_property": ["Our DFT code, r²SCAN+rVV10 single point with density of states (9 atoms, 75 k-points, 726-point k-mesh for the density of states): 34 s on 16 vCPUs (Intel Xeon)."]}}